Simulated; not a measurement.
{"formula": "Ba2CaO2F2", "space_group": "I4/mmm", "property": "Bader charges", "method": {"name": "r²SCAN, with Bader's analysis of the density", "program": "our DFT code", "known_error": "In our tests on over 100 crystals, our DFT code's and VASP's mean charges of an element differed by 0.01 e in the median, and by about 0.3 e at most, in perchlorates, where our DFT code's match a calculation with all the electrons."}, "notes": ["A Bader charge is not an oxidation state: in a salt it's usually smaller, and in an alloy it also counts how the atoms share the space.", "Our own script averages the atoms' charges, and gives any maximum of the density on a bond between two like atoms of a non-metal or metalloid to those atoms.", "The remaining notes are on the crystal's structure and ground state.", "The gap in r²SCAN is typically 20 to 30% too narrow, by our tests."], "values": {"mean_charges_e": {"Ba": 1.57, "Ca": 1.53, "O": -1.47, "F": -0.88}, "mean_basin_volumes_Å3": {"Ba": 26.3, "Ca": 10.8, "O": 15.4, "F": 18.6}}, "structure": {"cell": {"a": 4.445, "c": 13.334}, "sites": [["Ba", "4e", 0, 0, 0.3749], ["Ca", "2a", 0, 0, 0], ["O", "4c", 0, 0.5, 0], ["F", "4e", 0, 0, 0.1795]], "relaxed_in": "r²SCAN", "starting_structure": "a calculated one from the Alexandria database"}, "ground_state": {"method": "r²SCAN", "program": "our DFT code", "energy_above_hull_meV_per_atom": 96, "magnetic_order": "none"}, "run_times": {"this_property": ["Our DFT code, r²SCAN single point with Bader charges (7 atoms, 288 k-points): 7 s on 4 vCPUs (AMD EPYC)."]}}